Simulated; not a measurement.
{"formula": "Ti6Mn5Ir", "space_group": "Immm", "property": "magnetocrystalline anisotropy and orbital moments", "method": {"name": "r²SCAN with spin–orbit coupling, in the projected form, by second variation, summed by tetrahedra, without the spins' canting", "program": "dft", "known_error": "On 20 ferromagnetic metals in our tests, given their measured structures and orders, it had the measured easy direction for 16 and the anisotropy constant within a factor of two for 10, but another order can reverse its sign. r²SCAN has no unique form for spins that can tilt. On 60 random magnets with small cells, in the DFT code but with smearing, older PAW data and coarser k-meshes, the spin–orbit part in its multicollinear form, which we trust less, differed from the projected form's by a median of 21%, and had the other sign for 6."}, "notes": ["With so heavy an element, second variation can be a third off a self-consistent result.", "The anisotropy is for 0 K, and includes the dipolar energy. We haven't tested the orbital moments against measurements.", "An element's sites are numbered as they come in the structure.", "The remaining notes are on the crystal's structure and ground state.", "r²SCAN can give a metal moments that are too large, or that the real one lacks, and can choose the wrong order."], "caution": "Some of these results are doubtful; see the notes after them.", "values": {"anisotropy_constant_MJ_per_m3": 0.055, "anisotropy_energy_meV_per_magnetic_atom": 0.011, "easy_axis": "a", "hard_axis": "c", "direction_is_clear_of_the_k_point_error": false, "spin_magnetisation_T": 0.23, "orbital_moments_μB": {"spins along a": {"Ti1": -0.013, "Ti2": -0.017, "Mn1": 0.026, "Mn2": 0.014, "Mn3": 0.02, "Ir": 0.026}, "spins along b": {"Ti1": -0.014, "Ti2": -0.016, "Mn1": 0.017, "Mn2": 0.014, "Mn3": 0.023, "Ir": 0.026}}}, "structure": {"cell": {"a": 4.27, "b": 6.042, "c": 12.769}, "sites": [["Ti", "4g", 0, 0.2438, 0], ["Ti", "8l", 0, 0.2531, 0.3312], ["Mn", "2b", 0, 0.5, 0.5], ["Mn", "4i", 0, 0, 0.1665], ["Mn", "4j", 0.5, 0, 0.3316], ["Ir", "2c", 0.5, 0.5, 0]], "relaxed_in": "r²SCAN", "starting_structure": "a calculated one from the Alexandria database"}, "ground_state": {"method": "r²SCAN", "program": "dft", "energy_above_hull_meV_per_atom": 0, "magnetic_order": "ferrimagnetic"}, "notes_on_the_results": {"notes": ["Spin–orbit coupling is added to the collinear state by second variation. In r²SCAN the spin moments within atomic spheres are Ti1 −0.61, Ti2 −0.65, Mn1 1.53, Mn2 1.81, Mn3 1.65, Ir 0.10 μB. The magnetic atoms are taken to be those of Mn1, Mn2 and Mn3.", "The easiest direction comes out as a. Spins along b cost 0.0112 meV per magnetic atom more, and along c, the hardest, 0.0851. The barrier between the first two is K = 0.055 MJ/m³, to within about 0.048 from the k-points and how they are summed. K is too near its error, so which direction is easier isn't settled.", "In meV per magnetic atom, the energy along b less that along a is made of +0.0051 from spin–orbit coupling in second variation with smearing, +0.0058 from removing the smearing and +0.0003 from the dipolar fields between the atoms (without a sample's shape). Half the change in each element's spin–orbit energy is Ti +0.0003, Mn +0.0057, Ir +0.0012. That splits what two elements cause together equally between them, and would add up to the first part if second order were exact. Here the shares add up to +0.0071, which is far from it, so they are at best a rough guide to which element causes the anisotropy.", "Orbital moments are means over a site's atoms, projected on orthogonalised (Löwdin) atomic orbitals, in second variation, and positive where parallel to the atom's spin.", "The anisotropy field 2|K|/M would be 0.61 T and the hardness 1.15, but no field, magnetic hardness or energy product is given as a value, since K's sign isn't settled.", "The dipolar part is summed over the spin density of the run without spin–orbit coupling. It leaves out each atom's field on itself, taking an atom to be all the points that lie nearest to it. With touching spheres as the atoms, it would be +0.0004 meV per magnetic atom, in place of +0.0003.", "In its projected form, r²SCAN sees the spin density only along the direction that is being tested, so a tilt of the spins away from that direction has no exchange field. Symmetry lets the spins cant when they lie along some of these directions. The projected form leaves out the energy of that canting, which can exceed the whole anisotropy, and reverse its sign.", "The finest k-mesh has 6,561 points. The directions' energies are summed on it by tetrahedra, which have no smearing but converge more slowly with the k-mesh. The density, the spin and orbital moments and the elements' shares have a Gaussian smearing of 0.1 eV. The PAW data and the cutoff, of 627 eV, are the defaults of the DFT code."]}, "run_times": {"this_property": ["r²SCAN single point (12 atoms, 243 k-points, spin-polarised): 94 s on 4 vCPUs (Intel Xeon).", "NumPy and SciPy, dipolar sum over the spin density: 8 s on 4 vCPUs (Intel Xeon).", "r²SCAN single point with force-theorem magnetic anisotropy, continued from the converged state, 2 runs (12 atoms, 243 k-points, spin-polarised): 9.2 min (1,944-point k-mesh for the non-self-consistent bands) and 21 min (6,561-point k-mesh for the non-self-consistent bands) on 4 vCPUs (Intel Xeon).", "Together these used 2.1 vCPU-hours."]}}